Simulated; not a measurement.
{"formula": "NiMn2Se3", "space_group": "P2_1/m", "property": "altermagnetism and spin splitting", "method": {"name": "r²SCAN+rVV10", "program": "dft", "known_error": "Its classing of a given order agreed with a second analysis for all 137 antiferromagnets in our tests, so it is as sure as the calculated order and structure."}, "notes": ["These values belong to the calculated collinear order, which may well not be the real one, and another order would have others.", "The remaining notes are on the crystal's structure and ground state.", "Without a U, r²SCAN+rVV10 can turn an insulating sulfide or selenide with moments into a metal, as r²SCAN did GaV₄S₈ in our tests, though most such metals had no gap in HSE06 either.", "r²SCAN+rVV10 can give a metal moments that are too large, or that the real one lacks, and can choose the wrong order.", "r²SCAN's large moments on Mn made several metals' volumes over 5% too large in our tests."], "caution": "The crystal's structure or ground state is in some doubt; see the notes after the results.", "values": {"is_altermagnet": false, "largest_spin_moment_within_a_sphere_μB": 4.14}, "structure": {"cell": {"a": 6.955, "b": 3.654, "c": 9.162, "beta": 84.11}, "sites": [["Ni", "2e", 0.0799, 0.25, 0.4187], ["Mn", "2e", 0.155, 0.25, 0.6965], ["Mn", "2e", 0.7319, 0.25, 0.0085], ["Se", "2e", 0.4363, 0.25, 0.8369], ["Se", "2e", 0.7348, 0.25, 0.5009], ["Se", "2e", 1.075, 0.25, 0.1619]], "relaxed_in": "r²SCAN+rVV10", "starting_structure": "a calculated one from the Open Quantum Materials Database"}, "ground_state": {"method": "r²SCAN+rVV10", "program": "dft", "energy_above_hull_meV_per_atom": 104, "magnetic_order": "antiferromagnetic", "kind_of_order_is_decided_in_this_method": false}, "notes_on_the_results": {"notes": ["In the calculated order, spins are parallel out to 2.54 Å, and opposed in all of the Mn1–Ni pairs at 2.65 Å and in all at 2.73 Å. An element's sites are numbered as they come in the structure. The real crystal's pattern can be another.", "It isn't an altermagnet, since a translation takes one spin's atoms to the other's, which makes the two spins' bands the same at every k-point. None of the orders that were searched is one.", "The remaining notes are on the crystal's structure and ground state.", "The crystal's relaxation moved far from the starting structure.", "The crystal's strongest bonds, judged by their lengths, formed layers before its relaxation, and now form a three-dimensional network.", "The magnetic order is undecided, since the lowest states are too close to rank with confidence.", "Against the structure on which the magnetic orders were first compared, the lowest one's relaxation strains the crystal by up to 1.3% and shifts atoms by up to 0.14 Å."]}}